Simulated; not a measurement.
{"formula": "SrNi2Ge2", "space_group": "P4/nmm", "property": "relaxed structure and formation energy", "method": {"name": "r²SCAN", "program": "dft", "known_error": "On alloys and other crystals with few anions or none in our tests, it missed measured formation enthalpies by 0.05 eV per atom and volumes by 1.5% on average. Its competing phases and elements may have used any of our builds. Put on one zero, their energies agreed within 0.13 meV per atom in nine of ten, but about one magnetic run in fifty ended in another state."}, "notes": ["A learned potential took the relaxation's first steps, and DFT finished it. No distortion of lower symmetry was looked for, except any that an order of spins or orbitals brings, so the crystal may be unstable against one.", "The hull is built from a list of measured and predicted phases of these elements, in the same method. Most of those were relaxed by a learned potential and then loosely by DFT, which in a few left the potential's cell as it was.", "In our tests the cohesive energies of 22 transition metals missed by 0.4 eV per atom on average, and a compound carries its elements' errors in proportion.", "The states at the Fermi level are averaged over about 0.1 eV.", "A label such as Ni1 counts that element's sites, in the structure's order.", "The formation energy is relative to fcc Sr (ferromagnetic in r²SCAN, unlike the real metal; the moments lower that metal by about 8 meV per Sr atom), ferromagnetic fcc Ni and diamond Ge."], "structure": {"origin_choice": 2, "cell": {"a": 4.185, "c": 9.845}, "sites": [["Sr", "2c", 0.25, 0.25, 0.2495], ["Ni", "2a", 0.75, 0.25, 0], ["Ni", "2c", 0.25, 0.25, 0.6231], ["Ge", "2b", 0.75, 0.25, 0.5], ["Ge", "2c", 0.25, 0.25, 0.8807]], "relaxed_in": "r²SCAN", "before_relaxation": {"source": "a calculated one from the Alexandria database", "space_group": "P4/nmm", "origin_choice": 2, "cell": {"a": 4.219, "c": 9.953}, "sites": [["Sr", "2c", 0.25, 0.25, 0.2496], ["Ni", "2a", 0.75, 0.25, 0], ["Ni", "2c", 0.25, 0.25, 0.6259], ["Ge", "2b", 0.75, 0.25, 0.5], ["Ge", "2c", 0.25, 0.25, 0.8806]]}}, "values": {"formation_energy_eV_per_atom": -0.481, "energy_above_hull_meV_per_atom": 40, "cohesive_energy_eV_per_atom": 4.25, "band_gap_eV": 0.0, "states_at_fermi_level_per_eV_per_atom": 0.53, "unenhanced_sommerfeld_coefficient_mJ_per_K2_per_mol_of_atoms": 1.24, "density_g_per_cm3": 6.75, "volume_Å3_per_atom": 17.24, "magnetic_order": "none", "dimensions_of_bonding": 3, "is_polar": false, "nearest_neighbours_Å": {"Ni–Ge": 2.4, "Sr–Ni": 3.21}, "neighbours": {"Sr": "8 Ni (4 at 3.21 and 4 at 3.23 Å) and 8 Ge at 3.23 Å [1 more Ge at 3.63 Å]", "Ni1": "4 Ge at 2.40 Å, 4 Ni at 2.96 Å and 4 Sr at 3.23 Å", "Ni2": "5 Ge (4 at 2.42 and 1 at 2.54 Å) and 4 Sr at 3.21 Å", "Ge1": "4 Ni at 2.42 Å, 4 Ge at 2.96 Å and 4 Sr at 3.23 Å", "Ge2": "5 Ni (4 at 2.40 and 1 at 2.54 Å) and 4 Sr at 3.23 Å [1 more Sr at 3.63 Å]"}, "lowest_mixture_of_other_formulas": [{"formula": "SrNi5Ge3", "space_group": "Cmcm", "share_of_atoms": 0.6, "formation_energy_eV_per_atom": -0.428, "structure_is_from": "Alexandria"}, {"formula": "Sr2NiGe3", "space_group": "Fmmm", "share_of_atoms": 0.4, "formation_energy_eV_per_atom": -0.619, "structure_is_from": "Alexandria"}], "energy_above_that_mixture_meV_per_atom": 24}, "measured": ["Measured on SrNi2Ge2 (ThCr2Si2 type, I4/mmm): band gap 0 eV (a metal, no gap)."], "notes_on_the_results": {"notes": ["The crystal lies 40 meV per atom above another structure of this formula, one from the Materials Project in space group I4/mmm. That structure has a formation energy of −0.521 eV per atom and 17.8 Å³ per atom, and is listed with 5 atoms in its primitive cell. On its own mesh of k-points, that structure's gap is zero in r²SCAN. The Materials Project or the COD lists a sample in that space group.", "No lower state came from starting with parallel or opposed spins. The first, coarse run had moments, which died in the relaxation."]}, "run_times": {"relaxation_and_ground_state": ["The learned potential PET-OMat, first guess at the structure, which DFT may not use (10 atoms): 7 s on 4 vCPUs (Intel Xeon).", "r²SCAN single point, 10 runs: from 5 s (10 atoms, 196 k-points, light settings) to 25 s (20 atoms, 98 k-points, spin-polarised, light settings) on 4 vCPUs (AMD EPYC), summing to 1.8 min.", "r²SCAN single point, 2 runs (20 atoms, spin-polarised, light settings): 12 s (108 k-points) and 27 s (100 k-points) on 16 vCPUs.", "r²SCAN relaxation, 2 runs (10 atoms, 256 k-points, spin-polarised, 5 steps): 7 to 8 s each on 16 vCPUs (AMD EPYC).", "r²SCAN single point with band energies (10 atoms, 256 k-points, bands at 144 k-points): 9 s on 16 vCPUs (AMD EPYC).", "Together these used 24 vCPU-minutes."]}}